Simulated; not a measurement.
{"formula": "MgBr2·6H2O", "space_group": "C2/m", "property": "effective masses", "method": {"name": "r²SCAN+rVV10 without spin–orbit coupling or phonons, as the bare bands' conductivity masses, averaged over each edge's carriers at 300 K", "program": "The DFT code and BoltzTraP2 26.3.1"}, "notes": ["A carrier's mass is the harmonic mean over directions.", "The distance to the next band is the least at one k-point, among the states within 0.1 eV of the edge.", "Values are capped at 50 mₑ. A heavier mass is only rough, and the interpolation's noise can make it far too light.", "Coordinates of k are in the reciprocal axes of the conventional cell.", "The remaining notes are on the crystal's structure and ground state.", "In a crystal of molecules, the gap in r²SCAN+rVV10 was typically 35 to 45% narrower than by G₀W₀ in our tests."], "caution": "Some of these results are doubtful; see the notes after them.", "structure": {"cell": {"a": 10.143, "b": 7.033, "c": 6.25, "beta": 92.86}, "sites": [["Mg", "2a", 0, 0, 0], ["O", "4i", 0.1946, 0, 0.1089], ["O", "8j", 0.047, 0.211, 0.7881], ["H", "4i", 0.2324, 0, 0.2553], ["H", "4i", 0.2669, 0, 1.0134], ["H", "8j", 0.0182, 0.299, 0.2756], ["H", "8j", 0.1185, 0.2001, 0.6914], ["Br", "4i", 0.315, 0, 0.6094]], "relaxed_in": "r²SCAN+rVV10", "starting_structure": "a calculated one from the Materials Project"}, "values": {"electron_mass_mₑ": 0.42, "electron_masses_by_direction_mₑ": {"at 8° from the normal to the bc plane": 0.41, "across that direction": 0.43}, "electron_density_of_states_mass_mₑ": 0.42, "effective_density_of_conduction_states_at_300_K_per_cm3": 6.8e+18, "conduction_bottom_at": "Γ", "distance_to_the_next_conduction_band_eV": 2.31, "hole_mass_mₑ": 4.5, "hole_masses_by_direction_mₑ": {"along b": 1.8, "along a": 10, "normal to the ab plane": "over 50"}, "hole_density_of_states_mass_mₑ": 6.8, "effective_density_of_valence_states_at_300_K_per_cm3": 4.4e+20, "valence_top_at": "zone-boundary point k = (0, 0, 0.5)", "distance_to_the_next_valence_band_eV": 0.21}, "ground_state": {"method": "r²SCAN+rVV10", "program": "dft", "energy_above_hull_meV_per_atom": 0, "magnetic_order": "none"}, "notes_on_the_results": {"notes": ["Holes, whose edge lies at the zone-boundary point k = (0, 0, 0.5): 1.79 mₑ along b, 10.3 along a and 93 normal to the ab plane, with a harmonic mean of 4.50. Their density-of-states mass, with all bands and valleys, is 6.78 mₑ. At the edge's own wavevector, the next band lies 0.30 eV lower. Among the states within 0.1 eV of the edge, that vertical distance falls to about 0.21 eV."], "on_the_method": {"known_error": "We have no test on crystals of molecules or on bands as narrow as its holes', whose masses depend strongly on the functional, and whose real carriers often hop as small polarons."}}, "run_times": {"this_property": ["r²SCAN+rVV10 single point with band energies, 6 runs (21 atoms, 48 k-points): from 4 s (bands at 18 k-points) to 11 s (bands at 320 k-points) on 16 vCPUs (AMD EPYC), summing to 50 s.", "BoltzTraP2, band interpolation and Boltzmann transport (21 atoms, 4 bands, 602 irreducible k-points): 40 s on 4 vCPUs (AMD EPYC).", "Together these used 16 vCPU-minutes."]}}